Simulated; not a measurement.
{"formula": "Gd2HfO5", "space_group": "C2/c", "property": "electric field gradients and quadrupole couplings", "method": {"name": "r²SCAN", "program": "dft", "known_error": "In our tests on 74 crystals, none a known magnet or with a U, 83 quadrupole couplings lay typically 10% from the measured ones, but small ones can be far off, and in four salts with nearly degenerate d orbitals Fe's Mössbauer splittings were mostly 1.6 to 3 times too large."}, "notes": ["The gradients are for atoms at rest. Vzz is the tensor's principal value of largest size. A coupling is the size of eQVzz/h, for the isotope's tabulated quadrupole moment Q (Stone, IAEA, INDC(NDS)-0833, 2021). A site's number counts its element's sites in the structure's order.", "Spin–orbit coupling is left out, which can move the gradients at and beside Gd and Hf. In our tests it moved some heavy elements' by next to nothing, and Bi's in Bi₂Se₃ by over half.", "The gradient at Gd is less sure than the known error says: in our tests on three metals, Gd's was 0.4 to 1.6 times the measured one.", "The gradients are those of the magnetic state, whose order, uneven filling of the orbitals or slight distortion can give a site a gradient or an asymmetry that the structure's symmetry forbids. Where it makes a site's atoms differ, the largest is given. An NQR line leaves out the hyperfine field of that order, which would split it.", "The remaining notes are on the crystal's structure and ground state.", "The gap in r²SCAN is typically 20 to 30% too narrow, by our tests.", "r²SCAN can choose the wrong magnetic order, or give one to a crystal that really has none."], "caution": "The crystal's structure or ground state is in some doubt; see the notes after the results.", "structure": {"cell": {"a": 12.011, "b": 5.507, "c": 7.67, "beta": 113.87}, "sites": [["Gd", "8f", 0.1426, 0.4878, 0.2624], ["Hf", "4a", 0, 0, 0], ["O", "4e", 0, 0.1704, 0.25], ["O", "8f", 0.0761, 0.3221, 0.9624], ["O", "8f", 0.1711, 0.1599, 0.6421]], "relaxed_in": "r²SCAN", "starting_structure": "a calculated one from the Alexandria database"}, "values": {"sites": {"Gd": {"Vzz_1e21_V_per_m2": -15.6, "asymmetry": 0.69, "isotope": "155Gd", "quadrupole_coupling_size_MHz": 480, "highest_NQR_line_MHz": 258}, "Hf": {"Vzz_1e21_V_per_m2": 18.7, "asymmetry": 0.69, "isotope": "177Hf", "quadrupole_coupling_size_MHz": 1524, "highest_NQR_line_MHz": 310}, "O1": {"Vzz_1e21_V_per_m2": -2.12, "asymmetry": 0.15, "Vzz_axis": "at 62° to its shortest bond (to Hf)", "isotope": "17O", "quadrupole_coupling_size_MHz": 1.31, "highest_NQR_line_MHz": 0.392}, "O2": {"Vzz_1e21_V_per_m2": 1.47, "asymmetry": 0.16, "Vzz_axis": "at 83° to its shortest bond (to Hf)", "isotope": "17O", "quadrupole_coupling_size_MHz": 0.911, "highest_NQR_line_MHz": 0.272}, "O3": {"Vzz_1e21_V_per_m2": 1.3, "asymmetry": 0.09, "Vzz_axis": "at 60° to its shortest bond (to Hf)", "isotope": "17O", "quadrupole_coupling_size_MHz": 0.803, "highest_NQR_line_MHz": 0.241}}}, "ground_state": {"method": "r²SCAN", "program": "dft", "energy_above_hull_meV_per_atom": 60, "magnetic_order": "antiferromagnetic"}, "notes_on_the_results": {"notes": ["By Löwdin's projections, O1's p orbital along the axis of Vzz holds 1.71 electrons, and the two across it 1.66 each on average; O2's p orbital along the axis of Vzz holds 1.65 electrons, and the two across it 1.67 each on average; O3's p orbital along the axis of Vzz holds 1.67 electrons, and the two across it 1.66 each on average. These counts move charge from anions to cations, so they compare only between sites with like neighbours, and to about 0.03 electron. In our tests an imbalance of under 0.2 electron followed the gradient poorly.", "The remaining notes are on the crystal's structure and ground state.", "Another structure of this formula, one from the Materials Project in space group Pnma, lies 11 meV per atom below the crystal."]}, "run_times": {"this_property": ["r²SCAN single point with electric field gradients (16 atoms, 200 k-points, spin-polarised): 45 s on 16 vCPUs (AMD EPYC).", "r²SCAN single point (16 atoms, 200 k-points, spin-polarised): 68 s on 16 vCPUs (AMD EPYC).", "Together these used 30 vCPU-minutes."]}}